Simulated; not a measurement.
{"formula": "Zr2Pd3Cu", "space_group": "P4mm", "property": "phonon-limited electrical resistivity", "method": {"name": "Harmonic phonons and their coupling to the electrons by linear response in r²SCAN, without spin–orbit coupling, and then the Boltzmann equation, whose result our own script scales to the converged plasma energy", "program": "dft", "known_error": "In our tests it gave 0.35 to 1.6 times the measured resistivities of 37 compounds, and typically 0.85 times."}, "notes": ["Its metals are perfectly ordered here, and a real alloy of them may not be. The resistivity is the ordered model's. Scattering by disorder is left out, and can far outweigh the phonons', so the disordered alloy's may be many times higher.", "The mesh of phonons stands for a supercell 13 Å wide. The electrons' smearing of 0.4 eV, with which the phonons were calculated, can hide a weak charge-density wave. For the sums over the Fermi surface, the phonons and their coupling were interpolated onto a much denser mesh.", "The resistivity that is given without an axis is the inverse of the conductivity's mean over directions, the mean free path is a mean too, and the plasma energy a root mean square.", "In our tests on 20 superconductors, λ in r²SCAN was typically 1.5 times the value inferred from experiment."], "caution": "Some of these results are doubtful; see the notes after them.", "values": {"resistivity_300K_microohm_cm": 11, "resistivity_by_axis_300K_microohm_cm": {"a": 9.8, "c": 16}, "resistivity_rise_300K_percent_per_K": 0.35, "resistivity_77K_microohm_cm": 2.0, "resistivity_of_8nm_wire_along_best_of_three_axes_300K_microohm_cm": 27, "current_weighted_mean_free_path_300K_nm": 19, "drude_lifetime_300K_fs": 27, "electronic_thermal_conductivity_by_wiedemann_franz_300K_W_per_m_K": 65, "plasma_energy_eV": 4.0, "plasma_energy_by_axis_eV": {"a": 4.3, "c": 3.3}, "root_mean_square_fermi_speed_1e6_m_per_s": 0.59, "states_of_both_spins_at_fermi_level_per_eV_per_atom": 0.3, "electron_phonon_coupling_lambda": 0.17, "transport_electron_phonon_coupling": 0.16, "phonon_energy_below_which_half_of_the_transport_coupling_lies_meV": 14, "phonon_energy_below_which_half_of_the_resistivity_at_77K_lies_meV": 11}, "structure": {"cell": {"a": 3.435, "c": 8.52}, "sites": [["Zr", "1a", 0, 0, 0], ["Zr", "1b", 0.5, 0.5, 0.4996], ["Pd", "1a", 0, 0, 0.3227], ["Pd", "1a", 0, 0, 0.6605], ["Pd", "1b", 0.5, 0.5, 0.8474], ["Cu", "1b", 0.5, 0.5, 0.17]], "relaxed_in": "r²SCAN", "starting_structure": "a calculated one from the Open Quantum Materials Database"}, "ground_state": {"method": "r²SCAN", "program": "dft", "energy_above_hull_meV_per_atom": 0, "magnetic_order": "none"}, "notes_on_the_results": {"notes": ["In μΩ cm, the resistivity is 1207 times the transport coupling, λ_tr, over the square of the plasma energy in eV, times 0.97 for how fully 300 K excites the phonons, and times 0.95 for the rest: the current favours the states that scatter least, and the bands change within kT of the Fermi level. The rise with temperature and the value at 77 K are by Ziman's formula, which at 77 K lay 10 to 80% above the full Boltzmann equation in our tests.", "The wire is a square one along a, the best of three directions at right angles, whose walls scatter every electron diffusely. Wires in other directions may differ: in our two tests on cubic metals, they gave up to 7% more in NiAl, and about twice as much in ReO₃.", "The mean free path isn't scaled to the converged plasma energy, and its convergence with the mesh for the Fermi surface wasn't checked. With an eighth of the points on the mesh for the Fermi surface, the resistivity comes out within 1%, and the wire's differs by under 1%. The full mesh's density of states is within 3% of the converged one. The phonons' own mesh wasn't refined. At q = (0, 0, 0.5), q = (0.5, 0, 0.5) and q = (0.5, 0.5, 0.5) in the reciprocal axes of the cell that is given, where a distortion would double the primitive cell, the phonons are merely interpolated, so an instability there could be missed."]}, "run_times": {"this_property": ["r²SCAN single point, 2 runs (6 atoms): 6 s (100 k-points) and 15 s (784 k-points) on 4 vCPUs (Intel Xeon).", "r²SCAN relaxation (6 atoms, 384 k-points, 2 steps): 12 s on 4 vCPUs (Intel Xeon 6975P-C).", "r²SCAN DFPT electron–phonon coupling with its ground state, Boltzmann resistivity and Eliashberg equations (6 atoms, 432 k-points, 16-point q-mesh, 8,192-point fine k- and q-mesh): 32 min on 60 vCPUs (AMD EPYC).", "Together these used 32 vCPU-hours."]}}